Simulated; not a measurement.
{"material": "amorphous Al₀.₈La₀.₂O₁.₅ on Ge", "family": "amorphous insulators on silicon, germanium and other cubic channels", "design": {"channel": "Ge", "host": "Al", "guest": "La", "share": 0.2, "nitrogen": 0}, "what": "one periodic stack of amorphous Al₀.₈La₀.₂O₁.₅ and Ge(001), with two interfaces", "formula": "Al45La11Ge88O100", "method": "A stack is periodic, with two abrupt interfaces on Ge(001), and has no native oxide, interlayer, hydrogen or fixed charge. The insulator has just enough extra anions to take the electrons of the faces' cut bonds. The insulator was melted and quenched between the faces by the learned potential PET-MAD, with every mass set to 25 u, under restraints that keep the channel whole, its back bonds free of anions, the anions apart and the film unpolarised. Then r²SCAN relaxed it for up to about eight steps at one k-point, with the channel's inner planes held, and lined up the two sides by the potentials at their atoms. The insulator's edges are medians over 6 cells of the glass alone, which PET-MAD quenched and r²SCAN relaxed. They are from PBE0 with 1/ε∞ of exact exchange, in one snapshot of PET-MAD's zero-point and 300 K vibrations. The channel's edges are HSE06's at r²SCAN's lattice, with the valence edge raised as spin–orbit coupling raises r²SCAN's. The code is our DFT code, but for the channel's lattice and spin–orbit shift and the glass's ε∞, which are VASP's.", "check_against_measurements": {"summary": "This method failed its check, against internal photoemission from one group on 12 channels and photoemission from seven groups on silicon. Between channels, a change in the insulator's conduction edge over the channel's valence edge was 0.68 eV off (root mean square), where 0.5 was allowed and predicting no change gives 0.70. A change of insulator was 0.69 eV off for electrons, against 0.64, and 0.87 for holes, against 0.92. Without silica, both were about twice as far off as predicting no change. Against internal photoemission, the conduction edges of insulators other than silica lay 0.5 eV too low on silicon, on average, and 0.5 eV too high on germanium. Barriers for holes were 0.7 eV too high on average, and Al₂O₃'s and HfO₂'s on silicon 0.9 to 2.3 eV too high. Nine of the alloy channels weren't compared, SiGe among them. The channel's gap, which the barrier for electrons subtracts, is unchecked, as are the density, the permittivity and the bonds.", "properties": {}}, "caveats": ["The potential feels no long-range field, and it sets where the ions near the interface end up, and so the interface's dipole. Melting eight pairs again in r²SCAN moved their mean barriers by up to 0.7 eV, and the standard errors leave that out.", "A stack has a gap if r²SCAN gives it over 0.3 eV at its one k-point. The others are averaged in, and the mean is unsound if they are the majority.", "By our own rule, a cell is partly crystallised if its cations' strongest Bragg peak is over half a perfect crystal's. Glassy ones have 0.15 to 0.4 of it, and some lie between.", "The hybrid's gaps of these glasses can miss those of real films by about 2 eV either way. Silica's is 9.9 eV against a measured 8.9 (Afanas'ev and Stesmans, 2000)."], "against_photoemission": "This very pair wasn't compared. In the check's Al₂O₃ on Ge, the insulator's conduction edge over the channel's valence edge is 0.58 eV above one group's measured value, and the barrier for holes is 0.48 eV above what follows from that group's gap of the insulator. This design may miss by another amount.", "this_stack": {"electron_barrier_ev": 3.337, "hole_barrier_ev": 2.771, "r2scan_gap_at_one_k_point_ev": 0.923}, "mean_of_all_stacks": {"electron_barrier_ev": 2.862, "hole_barrier_ev": 3.245, "percent_with_a_gap": 90.0}, "partly_crystallised": false, "strongest_bragg_peak_of_the_cations": 0.199, "mean_atom_of_the_channel_faces": {"bonds_to_insulator_anions": 2.0, "bonds_to_insulator_cations": 0.062, "bonds_along_the_face": 0.0, "share_with_under_four_bonds": 0.0}, "largest_force_left_ev_angstrom": 0.06, "quench_ps": 13.8, "structure_from_learned_potential": {"lattice_angstrom": [[11.361, 0.0, 0.0], [0.0, 11.361, 0.0], [0.0, 0.0, 31.907]], "sites_fractional": [["Ge", 0.9851, 0.9892, 0.4326], ["Ge", 0.2687, 0.2758, 0.4495], ["Ge", 0.0292, 0.515, 0.4508], ["Ge", 0.2313, 0.7358, 0.4543], ["Ge", 0.5232, 0.01, 0.4379], ["Ge", 0.7271, 0.2146, 0.4483], ["Ge", 0.4882, 0.4784, 0.4455], ["Ge", 0.7713, 0.7686, 0.4462], ["Ge", 0.1349, 0.3842, 0.4015], ["Ge", 0.3754, 0.1314, 0.4028], ["Ge", 0.1343, 0.8676, 0.4007], ["Ge", 0.3714, 0.6246, 0.4047], ["Ge", 0.6285, 0.3654, 0.4033], ["Ge", 0.8641, 0.1299, 0.3961], ["Ge", 0.6387, 0.8755, 0.3972], ["Ge", 0.8813, 0.6199, 0.4057], ["Ge", 0.0037, 0.256, 0.3578], ["Ge", 0.2539, 0.0028, 0.3577], ["Ge", 0.0006, 0.7456, 0.3576], ["Ge", 0.2549, 0.5044, 0.3557], ["Ge", 0.5, 0.251, 0.3566], ["Ge", 0.7527, 0.0005, 0.3521], ["Ge", 0.4995, 0.7492, 0.3585], ["Ge", 0.7515, 0.4988, 0.3595], ["Ge", 0.125, 0.125, 0.3116], ["Ge", 0.375, 0.375, 0.3116], ["Ge", 0.125, 0.625, 0.3116], ["Ge", 0.375, 0.875, 0.3116], ["Ge", 0.625, 0.125, 0.3116], ["Ge", 0.875, 0.375, 0.3116], ["Ge", 0.625, 0.625, 0.3116], ["Ge", 0.875, 0.875, 0.3116], ["Ge", 0.0, 0.0, 0.267], ["Ge", 0.25, 0.25, 0.267], ["Ge", 0.0, 0.5, 0.267], ["Ge", 0.25, 0.75, 0.267], ["Ge", 0.5, 0.0, 0.267], ["Ge", 0.75, 0.25, 0.267], ["Ge", 0.5, 0.5, 0.267], ["Ge", 0.75, 0.75, 0.267], ["Ge", 0.125, 0.375, 0.2225], ["Ge", 0.375, 0.125, 0.2225], ["Ge", 0.125, 0.875, 0.2225], ["Ge", 0.375, 0.625, 0.2225], ["Ge", 0.625, 0.375, 0.2225], ["Ge", 0.875, 0.125, 0.2225], ["Ge", 0.625, 0.875, 0.2225], ["Ge", 0.875, 0.625, 0.2225], ["Ge", 0.0, 0.25, 0.178], ["Ge", 0.25, 0.0, 0.178], ["Ge", 0.0, 0.75, 0.178], ["Ge", 0.25, 0.5, 0.178], ["Ge", 0.5, 0.25, 0.178], ["Ge", 0.75, 0.0, 0.178], ["Ge", 0.5, 0.75, 0.178], ["Ge", 0.75, 0.5, 0.178], ["Ge", 0.125, 0.125, 0.1335], ["Ge", 0.375, 0.375, 0.1335], ["Ge", 0.125, 0.625, 0.1335], ["Ge", 0.375, 0.875, 0.1335], ["Ge", 0.625, 0.125, 0.1335], ["Ge", 0.875, 0.375, 0.1335], ["Ge", 0.625, 0.625, 0.1335], ["Ge", 0.875, 0.875, 0.1335], ["Ge", 0.0064, 0.0016, 0.087], ["Ge", 0.2494, 0.2498, 0.0853], ["Ge", 0.0107, 0.4957, 0.088], ["Ge", 0.2542, 0.7432, 0.0864], ["Ge", 0.5097, 0.9959, 0.0883], ["Ge", 0.7523, 0.2489, 0.088], ["Ge", 0.5005, 0.5007, 0.0871], ["Ge", 0.7475, 0.7533, 0.0897], ["Ge", 0.1307, 0.3797, 0.0359], ["Ge", 0.39, 0.1236, 0.0451], ["Ge", 0.1359, 0.8751, 0.0427], ["Ge", 0.3801, 0.6191, 0.0376], ["Ge", 0.6341, 0.3812, 0.0438], ["Ge", 0.8857, 0.1356, 0.0422], ["Ge", 0.6411, 0.8816, 0.0401], ["Ge", 0.8887, 0.638, 0.0515], ["Ge", 0.9699, 0.2886, 0.992], ["Ge", 0.2882, 0.9791, 0.0023], ["Ge", 0.9873, 0.7691, 0.0021], ["Ge", 0.2903, 0.4671, 0.988], ["Ge", 0.5112, 0.2531, 0.999], ["Ge", 0.795, 0.9896, 0.9959], ["Ge", 0.4976, 0.7682, 0.9977], ["Ge", 0.7738, 0.5135, 0.0067], ["O", 0.3782, 0.3823, 0.4706], ["O", 0.7412, 0.7367, 0.797], ["O", 0.0537, 0.439, 0.7257], ["O", 0.5607, 0.2119, 0.9475], ["La", 0.7453, 0.159, 0.7216], ["Al", 0.176, 0.1103, 0.6095], ["O", 0.9527, 0.9535, 0.6179], ["O", 0.5419, 0.7372, 0.9435], ["O", 0.896, 0.3728, 0.5788], ["O", 0.2127, 0.0149, 0.6556], ["O", 0.1437, 0.5456, 0.6551], ["O", 0.8853, 0.8788, 0.4622], ["La", 0.3007, 0.3913, 0.65], ["La", 0.5469, 0.8098, 0.7396], ["O", 0.9162, 0.3715, 0.8337], ["La", 0.5674, 0.4838, 0.7362], ["Al", 0.3373, 0.9112, 0.6546], ["O", 0.3962, 0.8791, 0.9801], ["O", 0.9174, 0.6099, 0.5514], ["O", 0.3771, 0.3985, 0.7134], ["O", 0.4195, 0.6523, 0.7085], ["O", 0.7216, 0.7226, 0.4945], ["Al", 0.4868, 0.0107, 0.8494], ["O", 0.4122, 0.9413, 0.8942], ["Al", 0.9223, 0.2603, 0.6147], ["O", 0.8181, 0.5455, 0.6409], ["O", 0.3377, 0.0126, 0.8143], ["O", 0.7438, 0.5937, 0.9601], ["O", 0.4533, 0.9703, 0.546], ["Al", 0.2959, 0.6703, 0.741], ["O", 0.4039, 0.354, 0.9786], ["O", 0.2402, 0.053, 0.9583], ["O", 0.5429, 0.5378, 0.4922], ["O", 0.1717, 0.6301, 0.5661], ["O", 0.401, 0.9331, 0.7047], ["Al", 0.2028, 0.6628, 0.6224], ["Al", 0.7796, 0.407, 0.6631], ["O", 0.9342, 0.6584, 0.7117], ["O", 0.2744, 0.4712, 0.9337], ["O", 0.3123, 0.564, 0.7813], ["O", 0.9238, 0.6344, 0.8165], ["O", 0.8372, 0.4756, 0.7635], ["Al", 0.671, 0.8727, 0.6549], ["Al", 0.7327, 0.0177, 0.8349], ["Al", 0.7719, 0.4419, 0.9216], ["O", 0.9517, 0.2507, 0.7524], ["O", 0.2972, 0.2927, 0.792], ["Al", 0.6846, 0.156, 0.9194], ["O", 0.7758, 0.0654, 0.9488], ["O", 0.4599, 0.894, 0.4655], ["O", 0.2995, 0.7629, 0.5029], ["O", 0.7039, 0.3632, 0.7057], ["O", 0.6824, 0.1, 0.7891], ["La", 0.353, 0.5656, 0.5427], ["O", 0.9824, 0.7658, 0.8796], ["O", 0.1704, 0.9955, 0.5738], ["O", 0.6873, 0.3585, 0.6198], ["O", 0.0284, 0.0403, 0.4826], ["O", 0.5614, 0.769, 0.6563], ["Al", 0.4481, 0.6613, 0.6525], ["Al", 0.4929, 0.0568, 0.6842], ["O", 0.2893, 0.1681, 0.8861], ["O", 0.1588, 0.9422, 0.8889], ["Al", 0.9633, 0.3955, 0.7772], ["O", 0.6799, 0.5469, 0.5666], ["La", 0.0023, 0.8678, 0.6865], ["O", 0.2999, 0.7005, 0.9262], ["O", 0.0176, 0.2356, 0.9449], ["O", 0.7141, 0.7205, 0.8759], ["Al", 0.2459, 0.4434, 0.8077], ["Al", 0.2449, 0.5876, 0.893], ["O", 0.3437, 0.5741, 0.6148], ["Al", 0.8366, 0.5173, 0.5819], ["O", 0.025, 0.6677, 0.9639], ["O", 0.3367, 0.7914, 0.7754], ["O", 0.8517, 0.1372, 0.8458], ["O", 0.0925, 0.4561, 0.8066], ["O", 0.6323, 0.9719, 0.6969], ["O", 0.0243, 0.8259, 0.5386], ["O", 0.4505, 0.9999, 0.6321], ["O", 0.6838, 0.9476, 0.6055], ["La", 0.9966, 0.2399, 0.5211], ["O", 0.7063, 0.6408, 0.7229], ["Al", 0.5429, 0.0018, 0.5881], ["Al", 0.5846, 0.2158, 0.8057], ["Al", 0.7985, 0.2847, 0.8489], ["O", 0.2393, 0.7058, 0.8492], ["O", 0.8507, 0.9163, 0.8324], ["Al", 0.2463, 0.9199, 0.7832], ["O", 0.0922, 0.5565, 0.8863], ["O", 0.8036, 0.1551, 0.6166], ["O", 0.4648, 0.1705, 0.8372], ["Al", 0.1254, 0.815, 0.8578], ["Al", 0.3862, 0.2737, 0.7447], ["O", 0.0238, 0.4229, 0.4931], ["O", 0.611, 0.1169, 0.4667], ["O", 0.8184, 0.2554, 0.488], ["O", 0.9052, 0.02, 0.7193], ["Al", 0.8509, 0.7599, 0.8424], ["O", 0.1601, 0.6966, 0.7201], ["Al", 0.9848, 0.6393, 0.9131], ["O", 0.62, 0.4876, 0.9083], ["O", 0.3224, 0.7673, 0.6393], ["O", 0.9121, 0.316, 0.666], ["O", 0.3719, 0.1538, 0.7091], ["La", 0.4, 0.2108, 0.5458], ["O", 0.7665, 0.2894, 0.9047], ["O", 0.5875, 0.1735, 0.6673], ["Al", 0.8275, 0.0121, 0.595], ["O", 0.1753, 0.0056, 0.7429], ["O", 0.1072, 0.6432, 0.4784], ["La", 0.0246, 0.1078, 0.8916], ["Al", 0.6264, 0.6364, 0.5239], ["Al", 0.0235, 0.2986, 0.7063], ["O", 0.8514, 0.4, 0.9751], ["O", 0.4633, 0.3992, 0.5735], ["Al", 0.4326, 0.8444, 0.5164], ["Al", 0.6472, 0.6405, 0.9179], ["Al", 0.2837, 0.16, 0.8291], ["O", 0.524, 0.6619, 0.7931], ["O", 0.6637, 0.3254, 0.8289], ["Al", 0.8248, 0.6254, 0.7688], ["O", 0.124, 0.1459, 0.8285], ["O", 0.5863, 0.9064, 0.8242], ["Al", 0.3752, 0.6779, 0.8189], ["Al", 0.2821, 0.0224, 0.9069], ["O", 0.5038, 0.7212, 0.5404], ["O", 0.0493, 0.1957, 0.5972], ["O", 0.5383, 0.527, 0.6493], ["O", 0.4738, 0.7192, 0.8636], ["Al", 0.0701, 0.8889, 0.5889], ["O", 0.1474, 0.225, 0.6887], ["O", 0.0962, 0.7786, 0.6257], ["Al", 0.6543, 0.2081, 0.6204], ["O", 0.1121, 0.8799, 0.8077], ["O", 0.8952, 0.8784, 0.9784], ["O", 0.8054, 0.8036, 0.6635], ["Al", 0.0481, 0.6687, 0.5369], ["O", 0.5749, 0.152, 0.5785], ["Al", 0.0709, 0.5794, 0.7034], ["Al", 0.9439, 0.9347, 0.5122], ["Al", 0.2268, 0.0971, 0.7033], ["La", 0.4325, 0.3486, 0.8985], ["La", 0.9884, 0.0477, 0.7866], ["Al", 0.9858, 0.5099, 0.8469], ["Al", 0.6101, 0.7461, 0.832], ["Al", 0.4153, 0.7856, 0.9096], ["O", 0.8586, 0.0232, 0.5423], ["O", 0.3182, 0.4773, 0.8566], ["O", 0.5336, 0.2716, 0.7585], ["O", 0.2893, 0.2169, 0.603], ["O", 0.8793, 0.5308, 0.8957], ["O", 0.2212, 0.2274, 0.4986], ["Al", 0.8038, 0.6588, 0.6807], ["O", 0.636, 0.0695, 0.8763], ["Al", 0.5822, 0.4633, 0.6021]]}, "structure_after_r2scan": {"lattice_angstrom": [[11.361, 0.0, 0.0], [0.0, 11.361, 0.0], [0.0, 0.0, 31.907]], "sites_fractional": [["Ge", 0.9726, 0.9889, 0.4346], ["Ge", 0.257, 0.2773, 0.4485], ["Ge", 0.0173, 0.5153, 0.4495], ["Ge", 0.2155, 0.7343, 0.4536], ["Ge", 0.5164, 0.01, 0.4382], ["Ge", 0.7183, 0.2157, 0.4474], ["Ge", 0.4757, 0.4779, 0.4458], ["Ge", 0.7571, 0.7668, 0.446], ["Ge", 0.1265, 0.3865, 0.4008], ["Ge", 0.3677, 0.1309, 0.4037], ["Ge", 0.1233, 0.8713, 0.4016], ["Ge", 0.3616, 0.6248, 0.4054], ["Ge", 0.6193, 0.3675, 0.4038], ["Ge", 0.8578, 0.1294, 0.3964], ["Ge", 0.6299, 0.8763, 0.3967], ["Ge", 0.8703, 0.6208, 0.4056], ["Ge", 0.9998, 0.2533, 0.3571], ["Ge", 0.2503, 0.0009, 0.3576], ["Ge", 0.9963, 0.7435, 0.3576], ["Ge", 0.2521, 0.5024, 0.3551], ["Ge", 0.4959, 0.2481, 0.3567], ["Ge", 0.7498, 0.9974, 0.3519], ["Ge", 0.4949, 0.7468, 0.3579], ["Ge", 0.7467, 0.4963, 0.3587], ["Ge", 0.125, 0.125, 0.3116], ["Ge", 0.375, 0.375, 0.3116], ["Ge", 0.125, 0.625, 0.3116], ["Ge", 0.375, 0.875, 0.3116], ["Ge", 0.625, 0.125, 0.3116], ["Ge", 0.875, 0.375, 0.3116], ["Ge", 0.625, 0.625, 0.3116], ["Ge", 0.875, 0.875, 0.3116], ["Ge", 0.0, 0.0, 0.267], ["Ge", 0.25, 0.25, 0.267], ["Ge", 0.0, 0.5, 0.267], ["Ge", 0.25, 0.75, 0.267], ["Ge", 0.5, 0.0, 0.267], ["Ge", 0.75, 0.25, 0.267], ["Ge", 0.5, 0.5, 0.267], ["Ge", 0.75, 0.75, 0.267], ["Ge", 0.125, 0.375, 0.2225], ["Ge", 0.375, 0.125, 0.2225], ["Ge", 0.125, 0.875, 0.2225], ["Ge", 0.375, 0.625, 0.2225], ["Ge", 0.625, 0.375, 0.2225], ["Ge", 0.875, 0.125, 0.2225], ["Ge", 0.625, 0.875, 0.2225], ["Ge", 0.875, 0.625, 0.2225], ["Ge", 0.0, 0.25, 0.178], ["Ge", 0.25, 0.0, 0.178], ["Ge", 0.0, 0.75, 0.178], ["Ge", 0.25, 0.5, 0.178], ["Ge", 0.5, 0.25, 0.178], ["Ge", 0.75, 0.0, 0.178], ["Ge", 0.5, 0.75, 0.178], ["Ge", 0.75, 0.5, 0.178], ["Ge", 0.125, 0.125, 0.1335], ["Ge", 0.375, 0.375, 0.1335], ["Ge", 0.125, 0.625, 0.1335], ["Ge", 0.375, 0.875, 0.1335], ["Ge", 0.625, 0.125, 0.1335], ["Ge", 0.875, 0.375, 0.1335], ["Ge", 0.625, 0.625, 0.1335], ["Ge", 0.875, 0.875, 0.1335], ["Ge", 0.0027, 0.0042, 0.0876], ["Ge", 0.2459, 0.2512, 0.0862], ["Ge", 0.0081, 0.4974, 0.0896], ["Ge", 0.2514, 0.7439, 0.0871], ["Ge", 0.5067, 0.9968, 0.0888], ["Ge", 0.7481, 0.2521, 0.0885], ["Ge", 0.4965, 0.5014, 0.0877], ["Ge", 0.7453, 0.7537, 0.0906], ["Ge", 0.1208, 0.3798, 0.0372], ["Ge", 0.3828, 0.1231, 0.0462], ["Ge", 0.1277, 0.8728, 0.0441], ["Ge", 0.3735, 0.6176, 0.0381], ["Ge", 0.6266, 0.382, 0.0436], ["Ge", 0.8759, 0.1347, 0.0429], ["Ge", 0.6325, 0.876, 0.0408], ["Ge", 0.8829, 0.6338, 0.053], ["Ge", 0.9562, 0.2909, 0.9937], ["Ge", 0.2784, 0.978, 0.0048], ["Ge", 0.9776, 0.7664, 0.0041], ["Ge", 0.2764, 0.4669, 0.9899], ["Ge", 0.4979, 0.2551, 0.0003], ["Ge", 0.7827, 0.9858, 0.9987], ["Ge", 0.4876, 0.766, 0.9983], ["Ge", 0.7603, 0.5217, 0.0077], ["O", 0.3663, 0.381, 0.4703], ["O", 0.7115, 0.7263, 0.7986], ["O", 0.022, 0.4335, 0.7273], ["O", 0.5398, 0.2057, 0.9493], ["La", 0.7157, 0.1518, 0.7224], ["Al", 0.148, 0.1024, 0.6096], ["O", 0.9206, 0.9462, 0.6188], ["O", 0.5212, 0.7323, 0.944], ["O", 0.8699, 0.3664, 0.5803], ["O", 0.1833, 0.0108, 0.6568], ["O", 0.1116, 0.5392, 0.6551], ["O", 0.8697, 0.8779, 0.4618], ["La", 0.2652, 0.3846, 0.6501], ["La", 0.5158, 0.8021, 0.7403], ["O", 0.8826, 0.3669, 0.8369], ["La", 0.5342, 0.4793, 0.7338], ["Al", 0.3064, 0.9053, 0.6555], ["O", 0.3837, 0.8762, 0.9835], ["O", 0.8955, 0.6018, 0.5523], ["O", 0.3406, 0.3914, 0.7138], ["O", 0.3865, 0.644, 0.7093], ["O", 0.7067, 0.7195, 0.4944], ["Al", 0.4558, 0.0008, 0.8502], ["O", 0.3829, 0.9325, 0.8955], ["Al", 0.8931, 0.2514, 0.6155], ["O", 0.7916, 0.5385, 0.6423], ["O", 0.3067, 0.0033, 0.8157], ["O", 0.7241, 0.6326, 0.9716], ["O", 0.4246, 0.9689, 0.5467], ["Al", 0.2637, 0.6617, 0.7421], ["O", 0.3878, 0.3531, 0.9806], ["O", 0.225, 0.0472, 0.9608], ["O", 0.5276, 0.5359, 0.493], ["O", 0.1484, 0.6282, 0.5656], ["O", 0.369, 0.926, 0.7058], ["Al", 0.173, 0.6571, 0.6225], ["Al", 0.7525, 0.3996, 0.6639], ["O", 0.9033, 0.6516, 0.7128], ["O", 0.2495, 0.4636, 0.9362], ["O", 0.2796, 0.5577, 0.7835], ["O", 0.895, 0.6263, 0.8184], ["O", 0.8059, 0.4673, 0.7661], ["Al", 0.6389, 0.8657, 0.6556], ["Al", 0.7, 0.0082, 0.8354], ["Al", 0.7604, 0.4211, 0.9231], ["O", 0.9218, 0.244, 0.7543], ["O", 0.2655, 0.2853, 0.7938], ["Al", 0.6607, 0.1433, 0.921], ["O", 0.7522, 0.0552, 0.9514], ["O", 0.4604, 0.8921, 0.4668], ["O", 0.284, 0.7649, 0.5016], ["O", 0.6752, 0.3563, 0.7062], ["O", 0.6493, 0.0988, 0.791], ["La", 0.3335, 0.5685, 0.5431], ["O", 0.9543, 0.7595, 0.8812], ["O", 0.1399, 0.9859, 0.5752], ["O", 0.6585, 0.3529, 0.6209], ["O", 0.0062, 0.0398, 0.4856], ["O", 0.5286, 0.7633, 0.6578], ["Al", 0.4162, 0.6552, 0.6534], ["Al", 0.4622, 0.0494, 0.6857], ["O", 0.258, 0.1603, 0.8875], ["O", 0.1269, 0.9376, 0.8917], ["Al", 0.9328, 0.3888, 0.779], ["O", 0.6569, 0.5445, 0.5682], ["La", 0.9698, 0.8605, 0.687], ["O", 0.2799, 0.6901, 0.9292], ["O", 0.0019, 0.2398, 0.9463], ["O", 0.6878, 0.7132, 0.8775], ["Al", 0.2154, 0.4357, 0.8095], ["Al", 0.2194, 0.5806, 0.8952], ["O", 0.3141, 0.5685, 0.6157], ["Al", 0.8126, 0.5119, 0.583], ["O", 0.0105, 0.6664, 0.965], ["O", 0.3043, 0.7835, 0.7765], ["O", 0.8234, 0.1277, 0.8457], ["O", 0.062, 0.4456, 0.8091], ["O", 0.601, 0.9648, 0.698], ["O", 0.9951, 0.8201, 0.5392], ["O", 0.4196, 0.9942, 0.6334], ["O", 0.6518, 0.9417, 0.6066], ["La", 0.9798, 0.2437, 0.5219], ["O", 0.677, 0.6342, 0.7241], ["Al", 0.5115, 0.9981, 0.5894], ["Al", 0.5516, 0.213, 0.8083], ["Al", 0.7688, 0.2735, 0.8504], ["O", 0.2118, 0.7013, 0.8524], ["O", 0.8185, 0.9075, 0.8326], ["Al", 0.2152, 0.9125, 0.7839], ["O", 0.0663, 0.5491, 0.8882], ["O", 0.7731, 0.1477, 0.6184], ["O", 0.4329, 0.1611, 0.8391], ["Al", 0.0963, 0.8103, 0.8597], ["Al", 0.3541, 0.2697, 0.7462], ["O", 0.0089, 0.4262, 0.4926], ["O", 0.6052, 0.1163, 0.4661], ["O", 0.8043, 0.2577, 0.4886], ["O", 0.8724, 0.0107, 0.7215], ["Al", 0.8218, 0.7518, 0.8435], ["O", 0.1285, 0.6883, 0.721], ["Al", 0.9618, 0.6351, 0.9152], ["O", 0.6177, 0.4827, 0.9205], ["O", 0.2906, 0.7615, 0.6404], ["O", 0.8837, 0.3074, 0.6671], ["O", 0.3432, 0.1455, 0.7127], ["La", 0.3761, 0.2112, 0.5459], ["O", 0.7521, 0.2713, 0.9074], ["O", 0.5565, 0.1673, 0.6691], ["Al", 0.7957, 0.0053, 0.5955], ["O", 0.1434, 0.9978, 0.744], ["O", 0.0906, 0.6448, 0.4776], ["La", 0.9979, 0.1112, 0.8921], ["Al", 0.6098, 0.6353, 0.5245], ["Al", 0.9936, 0.2925, 0.7079], ["O", 0.8346, 0.4034, 0.9763], ["O", 0.4386, 0.3989, 0.5734], ["Al", 0.4165, 0.844, 0.516], ["Al", 0.6402, 0.6371, 0.9236], ["Al", 0.2535, 0.1512, 0.8299], ["O", 0.4928, 0.655, 0.7937], ["O", 0.6261, 0.3131, 0.8382], ["Al", 0.7942, 0.6168, 0.7701], ["O", 0.0946, 0.1384, 0.8298], ["O", 0.5579, 0.8991, 0.8251], ["Al", 0.3447, 0.6738, 0.8197], ["Al", 0.2534, 0.0135, 0.9086], ["O", 0.4864, 0.7208, 0.5408], ["O", 0.0208, 0.1881, 0.5983], ["O", 0.5106, 0.5232, 0.6502], ["O", 0.4447, 0.7128, 0.8637], ["Al", 0.038, 0.8814, 0.5898], ["O", 0.1192, 0.22, 0.6912], ["O", 0.0635, 0.7699, 0.6262], ["Al", 0.6246, 0.2029, 0.6224], ["O", 0.083, 0.873, 0.8096], ["O", 0.8883, 0.8798, 0.9821], ["O", 0.773, 0.7964, 0.6645], ["Al", 0.0235, 0.6646, 0.5367], ["O", 0.5451, 0.1479, 0.5807], ["Al", 0.0395, 0.5723, 0.7037], ["Al", 0.9185, 0.9327, 0.5131], ["Al", 0.1974, 0.0908, 0.7049], ["La", 0.3977, 0.331, 0.899], ["La", 0.9561, 0.0366, 0.7875], ["Al", 0.9578, 0.5041, 0.8488], ["Al", 0.5816, 0.7364, 0.8332], ["Al", 0.3924, 0.7761, 0.9106], ["O", 0.8267, 0.0147, 0.543], ["O", 0.2882, 0.4662, 0.8588], ["O", 0.4999, 0.2768, 0.7626], ["O", 0.2591, 0.2112, 0.6025], ["O", 0.8542, 0.5276, 0.9003], ["O", 0.2028, 0.2301, 0.4971], ["Al", 0.7733, 0.6519, 0.6816], ["O", 0.6079, 0.0589, 0.8784], ["Al", 0.5569, 0.4605, 0.6029]]}, "definitions": "The barrier for holes is the channel's valence edge less the insulator's, and that for electrons is the insulator's conduction edge less the channel's. By our own rule, the glass's valence edge passes over one filled level for every 20 anions, which in oxides usually puts it 0.2 to 0.7 eV under the highest, and with nitrogen can put it further. Its conduction edge passes over up to as many empty levels that are spread over fewer than ten atoms.", "run_times": ["r²SCAN and HSE06 on the channel's crystal in our DFT code (8 atoms): 44 s on 16 vCPUs (Intel Xeon).", "melt, quench and vibrations of the glass with PET-MAD, 6 runs (115 atoms): 1,783 to 2,730 s each on 4 vCPUs (AMD EPYC).", "r²SCAN relaxation of the glass in our DFT code, 6 runs (115 atoms): 101 to 402 s each on 16 vCPUs (AMD EPYC, Intel Xeon).", "levels of the glass in our DFT code, once with HSE06 and twice with dielectric-dependent PBE0, 6 runs (115 atoms): 206 to 384 s each on 16 vCPUs (AMD EPYC, Intel Xeon).", "melt and quench of the insulator on the channel with PET-MAD, 10 runs (244 atoms): 980 to 1,365 s each on 16 vCPUs (AMD EPYC).", "r²SCAN relaxation of the stack in our DFT code, 10 runs (244 atoms): 279 to 849 s each on 16 vCPUs (AMD EPYC, Intel Xeon)."]}